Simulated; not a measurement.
{"formula": "SnGeSe2", "space_group": "Pmc2_1", "property": "quasiparticle band gap", "method": {"name": "G₀W₀ from r²SCAN, without phonons or spin–orbit coupling, but for the values that name the coupling", "program": "dft", "known_error": "In our tests on 16 semiconductors with heavy atoms, none an oxide, G₀W₀ from r²SCAN missed the measured band gap by 0.2 eV on average without spin–orbit coupling, and by 0.13 with it."}, "notes": ["For the gap with spin–orbit coupling, each band edge is moved as the coupling moves it in r²SCAN.", "The DFT code gives the quasiparticle levels, and our own scripts extrapolate them in plane waves and k-points and interpolate them onto a denser mesh of k-points.", "Coordinates of k are in the reciprocal axes of the conventional cell."], "values": {"band_gap_eV": 1.3, "gap_type": "indirect", "valence_top_at": "zone-boundary point k = (0, 0.5, 0)", "conduction_bottom_at": "near k = (0.5, 0.1, 0)", "least_direct_gap_eV": 1.62, "least_direct_gap_at": "near k = (0, 0.45, 0)", "numerical_error_eV": 0.06, "quasiparticle_weight_at_valence_top": 0.77, "quasiparticle_weight_at_conduction_bottom": 0.78, "gap_between_the_same_states_in_r²SCAN_eV": 0.96, "gap_between_the_same_states_with_bare_exchange_eV": 4.9, "band_gap_with_spin_orbit_eV": 1.22, "valence_top_with_spin_orbit_at": "near k = (0, 0.29, 0)", "least_direct_gap_with_spin_orbit_eV": 1.56}, "structure": {"cell": {"a": 3.951, "b": 4.58, "c": 11.187}, "sites": [["Sn", "2a", 0, 0.1354, 0], ["Ge", "2b", 0.5, 0.3762, 0.2366], ["Se", "2a", 0, 0.261, 0.7542], ["Se", "2b", 0.5, 0.2692, 0.4585]], "relaxed_in": "r²SCAN+rVV10", "starting_structure": "a calculated one from the Materials Project"}, "ground_state": {"method": "r²SCAN+rVV10", "program": "dft", "energy_above_hull_meV_per_atom": 21, "band_gap_eV": 0.94, "band_gap_with_spin_orbit_eV": 0.87, "magnetic_order": "none"}, "notes_on_the_results": {"notes": ["G₀W₀ starts from r²SCAN without rVV10, whose gap on this structure is 0.96 eV.", "On 64 k-points, with the screening and the empty bands cut off at 100 eV, G₀W₀'s gap is an unconverged 1.22 eV. Extrapolating the mesh, from 32 and 64 points, changes that by 0.00 eV. Extrapolating the basis, by runs with harder PAW files and cutoffs of up to 260 eV on a coarser mesh, and by a remainder that is fitted to higher cutoffs in small cells, changes it by +0.08 eV. An edge lies between the mesh's points, where the correction is interpolated. The numerical error is about ±0.06 eV, mostly from the basis."]}, "run_times": {"this_property": ["G₀W₀@r²SCAN quasiparticle energies with their ground state, 4 runs (8 atoms): from 25 s (4 k-points, 520 bands, 100 eV screening cutoff) to 3.1 min (32 k-points, 520 bands, 100 eV screening cutoff) on 4 vCPUs (Intel Xeon), summing to 6.0 min.", "G₀W₀@r²SCAN quasiparticle energies with their ground state, 2 runs (8 atoms): 50 s (64 k-points, 520 bands, 100 eV screening cutoff) and 54 s (4 k-points, 1,995 bands, 260 eV screening cutoff) on 16 vCPUs.", "r²SCAN+rVV10 single point with band energies (8 atoms, 120 k-points, bands at 16 k-points): 14 s on 4 vCPUs (Intel Xeon 6975P-C).", "r²SCAN single point, 2 runs (8 atoms): 9 s (50 k-points) and 16 s (192 k-points) on 4 vCPUs (Intel Xeon 6975P-C).", "r²SCAN single point with band energies, 4 runs (8 atoms, 50 k-points): from 8 s (bands at 6 k-points) to 46 s (bands at 91 k-points) on 4 vCPUs, summing to 83 s.", "r²SCAN+SOC single point with band energies (8 atoms, 50 k-points, with a search for the band edges over many further k-points): 11 s on 16 vCPUs (AMD EPYC).", "r²SCAN single point with band energies (8 atoms, 50 k-points, bands at 4 k-points): 11 s on 4 vCPUs (Intel Xeon).", "r²SCAN+rVV10 single point with band energies (8 atoms, 120 k-points, bands at 4 k-points): 17 s on 4 vCPUs (Intel Xeon).", "Together these used 65 vCPU-minutes."]}}